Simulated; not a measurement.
{"material": "amorphous SiO₂/largely crystalline HfO₂ with an oxide layer of 50% Na and 50% Ti", "family": "dipole layers between amorphous silica and largely crystalline hafnia", "design": {"dopant": "Ti", "codopant": "Na", "share": 50}, "added_cations_1e14_per_cm2": {"Na": 3.63, "Ti": 3.63}, "method": "Learned potentials made this structure. NEP89 quenched the two films, and PET-MAD relaxed them, and then, with every mass set to 25 u, melted the middle of the stack at 5000 K, held it at 3200 K for 4.5 ps, cooled it to 1400 K in 9 ps and then to 100 K, and relaxed it. r²SCAN at 500 eV (PAW, Γ point, dipole correction) then relaxed it for up to 12 steps, towards 0.12 eV/Å. Atoms tagged 0 stayed where the potentials put them, and those tagged 2 moved as one body. The undoped stacks' and crystalline oxides' values were calculated beforehand in the DFT code, with the same PAW files. A threshold shift is the vacuum step of a blank, which is the same stack with a layer of HfO₂, less this stack's.", "check_against_measurements": "This method missed its check: for six elements, differences between mean shifts were 0.32 V off, where 0.25 was allowed and predicting no change gives 0.44. That supports a large change's direction, and not its size. The other quantities are unchecked. No measured shift was compared for Na. Measured with Ti alone, in other stacks: about +0.25 V for 1 nm of its oxide (Maeng et al., Applied Physics Letters 96, 082905, 2010).", "limits": "There is no silicon channel, gate metal or fixed charge, and the layer was put at the interface by hand. The potentials have no explicit long-range electrostatics. PET-MAD's energies favour large dipoles more than r²SCAN's do, so it probably exaggerates differences between layers. The slab's free faces can set its gap. The melt's height is fixed by an assumed volume for each oxide, which the added thickness mostly repeats.", "note": "This is one small glass. Its step scatters from glass to glass by 0.6 to 1.2 V, depending on the layer, so only the mean of many is a prediction. A state's shares are as the DFT code divides it among the atoms, and another division would give other shares.", "zero_of_the_shifts": "The blank only adds HfO₂ to HfO₂, which should shift nothing, yet its vacuum step lies 0.26 ± 0.05 V from that of the stack with no layer, for an unknown cause. So the zero of these shifts is unsure by about that much, and those from the blank were mostly more negative than the measured ones.", "threshold_shift_of_all_cells_V": {"mean": -0.97, "standard_error": 0.075, "cells": 127, "mean_from_the_stack_with_no_layer": -0.704}, "r2SCAN": {"vacuum_step_hafnia_less_silica_eV": -1.104, "slab_gap_eV": 3.311, "highest_filled_state_shares": {"Si": 0.04, "O": 0.93, "Hf": 0.0, "Ti": 0.01, "Na": 0.02}, "lowest_empty_state_shares": {"Si": 0.0, "O": 0.2, "Hf": 0.05, "Ti": 0.74, "Na": 0.0}, "threshold_shift_V": -0.497, "largest_force_left_eV_per_angstrom": 0.078, "dopants": {"Na": {"effective_coordination_number": 3.24, "oxygen_bond_angstrom": 2.377, "share_of_its_oxygens_on_Si": 0.25, "share_of_its_oxygens_on_Hf": 0.83}, "Ti": {"effective_coordination_number": 4.3, "oxygen_bond_angstrom": 1.883, "share_of_its_oxygens_on_Si": 0.3, "share_of_its_oxygens_on_Hf": 0.7}}, "Si_O_Si_bridges": 44, "oxygens_on_one_Si": 8, "O_O_bonds": 0}, "structure_from_the_learned_potentials": {"cell_angstrom": [10.5, 10.5, 28.0], "elements": "Si Si Si Si O Si O O O O O O O O Si O Si O O O O Si Si O Si O Si Si O Si O Si O O Si O O Si Si O Si O O O Si O Si O O O O O O O O Si O O O Si O O O O O O Si O O O Si O O O O Hf Hf Hf O O Hf O Hf O Hf O O Hf O O Hf Hf O O Hf Hf O O Hf Hf O O O O Hf O O Hf O Hf O O Hf O O O O O O O Hf O O O O Hf Hf O O O O O Hf Hf O O O O O O O O Hf Hf O Ti Na Na Ti Ti Na O Na O O O O O Ti O O O", "tags": "101101010100101010011001100100000010100100011100110111110010110101011110122222222111122111122121111111221112212121212212111211212211122212122222111111111111111111", "positions_angstrom": [[5.318, 9.985, 12.698], [0.029, 0.477, 6.138], [3.845, 2.117, 11.643], [1.371, 1.237, 9.832], [0.359, 4.674, 5.499], [9.398, 2.491, 10.99], [9.82, 3.483, 7.521], [9.461, 1.059, 11.869], [0.684, 6.24, 7.709], [6.644, 9.819, 11.756], [0.181, 1.954, 5.487], [3.672, 9.9, 7.79], [9.975, 7.628, 9.834], [10.15, 7.222, 5.51], [4.381, 3.999, 9.41], [7.643, 7.976, 5.588], [10.291, 6.229, 9.041], [6.54, 6.491, 7.386], [8.519, 3.264, 5.218], [5.737, 10.126, 9.385], [9.145, 8.566, 12.099], [5.299, 6.483, 8.398], [2.772, 0.63, 7.189], [4.601, 5.018, 15.542], [7.019, 9.554, 10.209], [7.267, 3.893, 7.44], [9.726, 9.904, 8.659], [1.984, 5.533, 11.007], [4.418, 3.445, 7.89], [9.18, 8.419, 6.015], [9.658, 9.838, 5.339], [4.358, 3.107, 6.319], [4.987, 6.878, 5.307], [2.139, 1.494, 8.417], [8.587, 5.029, 12.715], [1.559, 10.446, 6.347], [5.932, 10.104, 14.19], [0.732, 6.16, 6.079], [6.57, 6.749, 5.798], [4.909, 7.828, 9.154], [3.713, 6.039, 5.97], [9.44, 8.628, 7.634], [3.912, 6.239, 7.574], [4.74, 2.768, 10.387], [4.332, 9.33, 9.144], [2.496, 7.066, 11.318], [8.556, 4.02, 8.395], [9.779, 0.637, 7.583], [4.677, 0.873, 12.246], [8.662, 6.027, 11.446], [2.232, 6.563, 5.577], [0.31, 2.418, 10.185], [5.468, 5.246, 9.465], [7.361, 7.946, 10.207], [8.421, 3.083, 9.759], [8.755, 7.53, 10.928], [7.074, 5.351, 5.147], [8.817, 5.601, 8.718], [9.066, 3.55, 12.201], [9.993, 3.36, 5.91], [0.642, 5.408, 10.124], [2.479, 1.432, 11.007], [3.708, 4.437, 5.622], [0.531, 10.291, 9.619], [3.584, 1.677, 6.23], [1.602, 4.875, 12.44], [7.146, 3.866, 5.816], [3.083, 4.7, 10.134], [3.157, 9.383, 10.25], [8.392, 10.173, 9.585], [2.732, 8.668, 11.67], [5.812, 2.971, 5.586], [7.522, 4.02, 15.606], [0.927, 6.669, 22.8], [7.931, 6.668, 22.793], [4.43, 0.05, 21.322], [6.18, 2.714, 22.423], [7.93, 0.051, 21.324], [6.18, 4.185, 21.03], [9.682, 6.713, 20.837], [9.679, 2.714, 22.429], [9.785, 2.866, 17.097], [1.045, 9.448, 17.658], [9.838, 0.133, 17.169], [4.542, 4.382, 17.446], [6.181, 6.712, 20.837], [9.68, 4.185, 21.038], [8.598, 9.149, 16.267], [8.034, 8.038, 18.252], [0.922, 2.626, 18.923], [6.307, 1.117, 18.527], [7.93, 5.299, 21.32], [7.926, 3.862, 22.85], [0.993, 5.436, 19.147], [0.93, 5.301, 21.325], [6.585, 5.834, 15.153], [4.428, 5.69, 19.124], [2.575, 8.128, 17.344], [9.687, 6.892, 18.625], [0.98, 4.056, 17.471], [7.544, 7.643, 15.511], [7.869, 2.589, 18.72], [2.676, 1.465, 20.84], [2.679, 9.438, 21.039], [9.641, 1.488, 18.702], [2.669, 5.588, 17.14], [1.207, 3.913, 15.349], [0.928, 0.052, 21.325], [6.182, 1.462, 20.84], [3.398, 7.094, 15.719], [2.676, 6.716, 20.842], [1.882, 6.699, 14.561], [4.43, 5.3, 21.321], [5.177, 7.305, 14.741], [4.432, 6.666, 22.795], [1.399, 9.363, 12.348], [9.679, 9.436, 21.034], [4.431, 3.859, 22.848], [9.642, 5.493, 13.861], [6.181, 9.434, 21.033], [8.14, 4.139, 17.459], [0.952, 0.19, 19.262], [3.802, 9.168, 15.531], [0.929, 1.419, 22.8], [9.792, 5.378, 17.277], [6.389, 6.973, 18.692], [2.68, 2.713, 22.425], [4.373, 0.633, 19.097], [7.928, 9.11, 22.85], [0.927, 9.111, 22.851], [6.428, 5.504, 17.307], [0.853, 8.014, 19.15], [2.503, 6.769, 18.797], [2.678, 7.964, 22.427], [4.43, 9.108, 22.849], [0.93, 3.862, 22.853], [6.771, 10.34, 16.776], [7.93, 1.419, 22.799], [7.982, 0.19, 19.258], [4.429, 1.417, 22.794], [2.68, 4.186, 21.036], [9.679, 1.465, 20.843], [6.18, 7.962, 22.423], [9.679, 7.963, 22.423], [2.228, 0.575, 17.167], [10.094, 9.952, 12.699], [3.25, 3.012, 14.836], [5.102, 4.937, 12.149], [5.509, 9.009, 15.713], [0.938, 5.23, 14.093], [6.573, 1.791, 15.129], [5.253, 7.941, 17.42], [10.367, 1.6, 15.352], [8.025, 5.565, 19.201], [3.758, 3.2, 12.779], [10.195, 8.086, 16.86], [2.98, 3.101, 17.713], [9.586, 9.998, 14.454], [2.562, 1.472, 18.672], [4.134, 8.837, 12.53], [7.065, 5.203, 13.268], [5.666, 2.722, 17.418]]}, "structure_after_r2SCAN": {"cell_angstrom": [10.5, 10.5, 28.0], "elements": "Si Si Si Si O Si O O O O O O O O Si O Si O O O O Si Si O Si O Si Si O Si O Si O O Si O O Si Si O Si O O O Si O Si O O O O O O O O Si O O O Si O O O O O O Si O O O Si O O O O Hf Hf Hf O O Hf O Hf O Hf O O Hf O O Hf Hf O O Hf Hf O O Hf Hf O O O O Hf O O Hf O Hf O O Hf O O O O O O O Hf O O O O Hf Hf O O O O O Hf Hf O O O O O O O O Hf Hf O Ti Na Na Ti Ti Na O Na O O O O O Ti O O O", "tags": "101101010100101010011001100100000010100100011100110111110010110101011110122222222111122111122121111111221112212121212212111211212211122212122222111111111111111111", "positions_angstrom": [[5.354, 10.003, 12.669], [0.029, 0.477, 6.138], [3.846, 2.122, 11.633], [1.382, 1.228, 9.825], [0.359, 4.674, 5.499], [9.444, 2.489, 10.949], [9.82, 3.483, 7.521], [9.486, 1.058, 11.811], [0.684, 6.24, 7.709], [6.64, 9.82, 11.692], [0.181, 1.954, 5.487], [3.672, 9.9, 7.79], [10.007, 7.656, 9.806], [10.15, 7.222, 5.51], [4.405, 4.006, 9.403], [7.643, 7.976, 5.588], [10.292, 6.235, 9.037], [6.54, 6.491, 7.386], [8.519, 3.264, 5.218], [5.772, 10.11, 9.311], [9.149, 8.585, 12.082], [5.299, 6.483, 8.398], [2.772, 0.63, 7.189], [4.984, 4.94, 15.401], [7.033, 9.539, 10.164], [7.267, 3.893, 7.44], [9.726, 9.904, 8.659], [2.021, 5.557, 10.955], [4.418, 3.445, 7.89], [9.18, 8.419, 6.015], [9.658, 9.838, 5.339], [4.358, 3.107, 6.319], [4.987, 6.878, 5.307], [2.139, 1.494, 8.417], [8.769, 5.028, 12.662], [1.559, 10.446, 6.347], [6.071, 10.144, 14.115], [0.732, 6.16, 6.079], [6.57, 6.749, 5.798], [4.905, 7.819, 9.167], [3.713, 6.039, 5.97], [9.44, 8.628, 7.634], [3.912, 6.239, 7.574], [4.739, 2.769, 10.378], [4.353, 9.331, 9.128], [2.529, 7.085, 11.281], [8.556, 4.02, 8.395], [9.779, 0.637, 7.583], [4.688, 0.885, 12.238], [8.782, 6.04, 11.407], [2.232, 6.563, 5.577], [0.331, 2.423, 10.119], [5.5, 5.241, 9.453], [7.394, 7.935, 10.178], [8.426, 3.088, 9.76], [8.794, 7.547, 10.906], [7.074, 5.351, 5.147], [8.817, 5.601, 8.718], [9.245, 3.559, 12.162], [9.993, 3.36, 5.91], [0.663, 5.422, 10.105], [2.474, 1.434, 11.013], [3.708, 4.437, 5.622], [0.537, 10.285, 9.619], [3.584, 1.677, 6.23], [1.674, 4.849, 12.364], [7.146, 3.866, 5.816], [3.105, 4.727, 10.076], [3.195, 9.414, 10.245], [8.402, 10.181, 9.573], [2.778, 8.676, 11.65], [5.812, 2.971, 5.586], [7.934, 3.976, 15.457], [1.359, 6.605, 22.634], [8.362, 6.604, 22.627], [4.862, -0.014, 21.156], [6.611, 2.65, 22.257], [8.361, -0.012, 21.158], [6.611, 4.121, 20.864], [10.113, 6.649, 20.671], [10.11, 2.65, 22.263], [10.202, 2.822, 16.984], [1.415, 9.374, 17.484], [10.236, 0.098, 17.005], [4.939, 4.284, 17.293], [6.612, 6.648, 20.671], [10.112, 4.121, 20.873], [8.88, 9.136, 16.237], [8.382, 7.975, 18.14], [1.365, 2.562, 18.774], [6.713, 1.059, 18.388], [8.362, 5.236, 21.154], [8.357, 3.798, 22.684], [1.413, 5.386, 18.991], [1.362, 5.238, 21.159], [6.914, 5.8, 15.053], [4.842, 5.567, 18.978], [2.871, 8.005, 17.127], [10.088, 6.844, 18.473], [1.398, 3.999, 17.342], [7.779, 7.682, 15.416], [8.27, 2.531, 18.55], [3.108, 1.401, 20.674], [3.11, 9.374, 20.873], [10.058, 1.436, 18.548], [3.079, 5.489, 17.0], [1.498, 3.86, 15.222], [1.359, -0.012, 21.16], [6.613, 1.398, 20.674], [3.743, 6.967, 15.549], [3.107, 6.652, 20.676], [2.172, 6.616, 14.446], [4.861, 5.236, 21.155], [5.497, 7.217, 14.506], [4.863, 6.603, 22.63], [1.445, 9.366, 12.315], [10.11, 9.372, 20.868], [4.862, 3.796, 22.682], [9.81, 5.531, 13.806], [6.612, 9.37, 20.867], [8.567, 4.087, 17.301], [1.38, 0.129, 19.087], [4.13, 9.012, 15.388], [1.361, 1.355, 22.634], [10.215, 5.343, 17.116], [6.763, 6.87, 18.542], [3.111, 2.65, 22.26], [4.785, 0.556, 18.942], [8.36, 9.046, 22.684], [1.358, 9.048, 22.685], [6.825, 5.399, 17.166], [1.263, 7.959, 18.998], [2.917, 6.713, 18.63], [3.11, 7.9, 22.261], [4.862, 9.045, 22.684], [1.361, 3.798, 22.687], [7.106, 10.268, 16.668], [8.361, 1.355, 22.633], [8.415, 0.133, 19.083], [4.86, 1.354, 22.629], [3.111, 4.122, 20.871], [10.11, 1.401, 20.677], [6.612, 7.898, 22.257], [10.11, 7.899, 22.257], [2.647, 0.468, 16.989], [10.151, 9.964, 12.628], [3.503, 2.809, 14.861], [5.168, 4.896, 12.228], [5.842, 8.892, 15.545], [1.125, 5.206, 14.04], [6.92, 1.752, 15.025], [5.542, 7.74, 17.258], [10.627, 1.64, 15.149], [8.437, 5.503, 19.034], [3.758, 3.205, 12.768], [10.509, 8.046, 16.743], [3.372, 2.99, 17.464], [9.723, 10.032, 14.371], [2.97, 1.375, 18.488], [4.168, 8.854, 12.523], [7.236, 5.138, 13.179], [6.054, 2.631, 17.26]]}, "run_times": ["melt and quench of 2 cells with the learned potential PET-MAD, 64 runs (162 atoms): 1,758 to 5,861 s each on 4 vCPUs (AMD EPYC, Intel Xeon).", "r²SCAN relaxation, 127 runs (162 atoms): 90 to 885 s each on 16 vCPUs (AMD EPYC, Intel Xeon).", "HSE06 single point, 4 runs (162 atoms): 445 to 780 s each on 16 vCPUs (AMD EPYC, Intel Xeon)."]}